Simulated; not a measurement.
{"material": "amorphous Si₀.₆Zn₀.₄O₁.₆ on GaN", "family": "amorphous insulators on GaN and silicon carbide", "design": {"channel": "GaN", "host": "Si", "guest": "Zn", "share": 0.4, "nitrogen": 0}, "what": "one periodic stack of amorphous Si₀.₆Zn₀.₄O₁.₆ and GaN(0001), with two interfaces", "formula": "Ga120Zn20H18N120O89Si30", "method": "Quenched from the melt with the learned potential PET-MAD, and partly relaxed in r²SCAN with the channel's inner planes held. The barriers use this stack's line-up, HSE06 edges for the channel, and dielectric-dependent PBE0 edges for the vibrating glass. The channel is two mirrored halves, whose backs are capped with hydrogen and face each other across a gap.", "check_against_measurements": {"summary": "Barriers for holes were compared with 18 photoemission values from three groups, mostly of simple oxides on GaN. A change of insulator within one group's values was 0.63 eV off, against 1.03 eV for predicting no change, but among the metal oxides alone it was hardly better than predicting no change. Barriers for electrons failed the same check (1.6 eV off, no better than no change), and oxynitrides, the interface's own dipole and the other properties are unchecked.", "properties": {"barrier for holes": {"bar": "missed, with an error in a change of 0.63 eV, where 0.5 was allowed and predicting no change gives 1.03", "least_change_taken_as_resolved": "0.65 eV"}}, "failed": {"barrier for electrons": "an error in a change of 1.63 eV, against a bar of 0.50 and 1.60 for predicting no change"}}, "known_limit": "Against 12 measured cases on GaN and SiC, ten of this method's conduction edges were within about 0.8 eV, as often high as low. MgO's was about 3 eV too low, and that of an oxide of Al and Ti 1.5 eV too high. So a change in the barrier for electrons between insulators was no better than predicting none.", "caveats": ["By our own rule, a cell is partly crystallised if its cations' strongest Bragg peak is over half a perfect crystal's. Glassy ones have 0.15 to 0.4 of it, and some lie between.", "The hybrid's gaps of these glasses can miss those of real films by about 2 eV either way. Silica's is 9.9 eV against a measured 8.9 (Afanas'ev and Stesmans, 2000), and MgO's barriers on GaN are 2.3 eV for holes and 0.1 for electrons, against a measured 1.2 and 2.8 (Supardan and colleagues, 2019)."], "against_photoemission": "This very pair wasn't compared. In the check's SiO₂ on GaN, the barrier for holes is within 0.1 eV of the median of 2 series of measurements (whose values span 1.2 eV). This design may miss by another amount.", "quench_ps": 13.8, "partly_crystallised": false, "strongest_bragg_peak_of_the_cations": 0.179, "barriers_ev": {"electrons": 2.554, "holes": 1.31}, "r2scan_gap_at_one_k_point_ev": 1.315, "largest_force_left_ev_angstrom": 0.062, "structure_from_learned_potential": {"lattice_angstrom": [[9.567, 5.524, 0.0], [-9.567, 5.524, 0.0], [0.0, 0.0, 48.721]], "sites_fractional": [["Ga", 0.0002, 0.4981, 0.5777], ["Ga", 0.1575, 0.8293, 0.5762], ["Ga", 0.9966, 0.9978, 0.5742], ["Ga", 0.1655, 0.335, 0.5754], ["Ga", 0.3269, 0.6604, 0.575], ["Ga", 0.3312, 0.1653, 0.5755], ["Ga", 0.502, 0.5012, 0.5749], ["Ga", 0.6622, 0.8332, 0.5733], ["Ga", 0.4955, 0.9963, 0.5731], ["Ga", 0.6612, 0.3252, 0.5769], ["Ga", 0.8303, 0.6691, 0.5752], ["Ga", 0.8351, 0.1665, 0.5772], ["N", 0.1626, 0.6655, 0.5629], ["N", 0.3261, 0.9962, 0.5625], ["N", 0.1654, 0.167, 0.5634], ["N", 0.3346, 0.4988, 0.5621], ["N", 0.4927, 0.8287, 0.5621], ["N", 0.4989, 0.3317, 0.5628], ["N", 0.6666, 0.6681, 0.5612], ["N", 0.8306, 0.9995, 0.5625], ["N", 0.667, 0.1628, 0.5624], ["N", 0.8301, 0.4979, 0.5658], ["N", 0.9947, 0.8316, 0.5612], ["N", 0.998, 0.3328, 0.5623], ["Ga", 0.1658, 0.6665, 0.5229], ["Ga", 0.3316, 0.9991, 0.5224], ["Ga", 0.1669, 0.1672, 0.5227], ["Ga", 0.3337, 0.4999, 0.5223], ["Ga", 0.4986, 0.8323, 0.522], ["Ga", 0.5002, 0.3332, 0.5227], ["Ga", 0.667, 0.6667, 0.5218], ["Ga", 0.8332, 0.0007, 0.5224], ["Ga", 0.6678, 0.1666, 0.5225], ["Ga", 0.8333, 0.4995, 0.5236], ["Ga", 0.9994, 0.833, 0.5219], ["Ga", 0.9995, 0.3333, 0.5228], ["N", 0.0, 0.5, 0.5094], ["N", 0.1667, 0.8333, 0.5094], ["N", 0.0, 0.0, 0.5094], ["N", 0.1667, 0.3333, 0.5094], ["N", 0.3333, 0.6667, 0.5094], ["N", 0.3333, 0.1667, 0.5094], ["N", 0.5, 0.5, 0.5094], ["N", 0.6667, 0.8333, 0.5094], ["N", 0.5, 0.0, 0.5094], ["N", 0.6667, 0.3333, 0.5094], ["N", 0.8333, 0.6667, 0.5094], ["N", 0.8333, 0.1667, 0.5094], ["Ga", 0.0, 0.5, 0.4693], ["Ga", 0.1667, 0.8333, 0.4693], ["Ga", 0.0, 0.0, 0.4693], ["Ga", 0.1667, 0.3333, 0.4693], ["Ga", 0.3333, 0.6667, 0.4693], ["Ga", 0.3333, 0.1667, 0.4693], ["Ga", 0.5, 0.5, 0.4693], ["Ga", 0.6667, 0.8333, 0.4693], ["Ga", 0.5, 0.0, 0.4693], ["Ga", 0.6667, 0.3333, 0.4693], ["Ga", 0.8333, 0.6667, 0.4693], ["Ga", 0.8333, 0.1667, 0.4693], ["N", 0.1667, 0.6667, 0.4561], ["N", 0.3333, 1.0, 0.4561], ["N", 0.1667, 0.1667, 0.4561], ["N", 0.3333, 0.5, 0.4561], ["N", 0.5, 0.8333, 0.4561], ["N", 0.5, 0.3333, 0.4561], ["N", 0.6667, 0.6667, 0.4561], ["N", 0.8333, 1.0, 0.4561], ["N", 0.6667, 0.1667, 0.4561], ["N", 0.8333, 0.5, 0.4561], ["N", 0.0, 0.8333, 0.4561], ["N", 1.0, 0.3333, 0.4561], ["Ga", 0.1667, 0.6667, 0.416], ["Ga", 0.3333, 1.0, 0.416], ["Ga", 0.1667, 0.1667, 0.416], ["Ga", 0.3333, 0.5, 0.416], ["Ga", 0.5, 0.8333, 0.416], ["Ga", 0.5, 0.3333, 0.416], ["Ga", 0.6667, 0.6667, 0.416], ["Ga", 0.8333, 1.0, 0.416], ["Ga", 0.6667, 0.1667, 0.416], ["Ga", 0.8333, 0.5, 0.416], ["Ga", 0.0, 0.8333, 0.416], ["Ga", 1.0, 0.3333, 0.416], ["N", 0.0, 0.5, 0.4028], ["N", 0.1667, 0.8333, 0.4028], ["N", 0.0, 0.0, 0.4028], ["N", 0.1667, 0.3333, 0.4028], ["N", 0.3333, 0.6667, 0.4028], ["N", 0.3333, 0.1667, 0.4028], ["N", 0.5, 0.5, 0.4028], ["N", 0.6667, 0.8333, 0.4028], ["N", 0.5, 0.0, 0.4028], ["N", 0.6667, 0.3333, 0.4028], ["N", 0.8333, 0.6667, 0.4028], ["N", 0.8333, 0.1667, 0.4028], ["Ga", 0.0, 0.5, 0.3627], ["Ga", 0.1667, 0.8333, 0.3627], ["Ga", 0.0, 0.0, 0.3627], ["Ga", 0.1667, 0.3333, 0.3627], ["Ga", 0.3333, 0.6667, 0.3627], ["Ga", 0.3333, 0.1667, 0.3627], ["Ga", 0.5, 0.5, 0.3627], ["Ga", 0.6667, 0.8333, 0.3627], ["Ga", 0.5, 0.0, 0.3627], ["Ga", 0.6667, 0.3333, 0.3627], ["Ga", 0.8333, 0.6667, 0.3627], ["Ga", 0.8333, 0.1667, 0.3627], ["N", 0.1667, 0.6667, 0.3495], ["N", 0.3333, 1.0, 0.3495], ["N", 0.1667, 0.1667, 0.3495], ["N", 0.3333, 0.5, 0.3495], ["N", 0.5, 0.8333, 0.3495], ["N", 0.5, 0.3333, 0.3495], ["N", 0.6667, 0.6667, 0.3495], ["N", 0.8333, 1.0, 0.3495], ["N", 0.6667, 0.1667, 0.3495], ["N", 0.8333, 0.5, 0.3495], ["N", 0.0, 0.8333, 0.3495], ["N", 1.0, 0.3333, 0.3495], ["H", 0.3333, 1.0, 0.3286], ["H", 0.1667, 0.1667, 0.3286], ["H", 0.3333, 0.5, 0.3286], ["H", 0.5, 0.8333, 0.3286], ["H", 0.6667, 0.6667, 0.3286], ["H", 0.6667, 0.1667, 0.3286], ["H", 0.8333, 0.5, 0.3286], ["H", 0.0, 0.8333, 0.3286], ["H", 1.0, 0.3333, 0.3286], ["Ga", 0.9988, 0.4967, 0.0001], ["Ga", 0.1686, 0.8375, 0.9978], ["Ga", 0.0037, 0.0029, 0.9989], ["Ga", 0.1691, 0.3397, 0.0009], ["Ga", 0.3377, 0.6659, 0.9978], ["Ga", 0.3391, 0.1672, 0.001], ["Ga", 0.5005, 0.4998, 0.0005], ["Ga", 0.6693, 0.8339, 0.0009], ["Ga", 0.5036, 0.9962, 0.9989], ["Ga", 0.6705, 0.3355, 0.0036], ["Ga", 0.8323, 0.6705, 0.001], ["Ga", 0.8415, 0.1668, 0.999], ["N", 0.1675, 0.6677, 0.01], ["N", 0.3368, 0.9982, 0.0124], ["N", 0.1722, 0.171, 0.0122], ["N", 0.3375, 0.5035, 0.0136], ["N", 0.5007, 0.8333, 0.0139], ["N", 0.503, 0.3337, 0.0147], ["N", 0.6648, 0.6657, 0.014], ["N", 0.8381, 0.0003, 0.0131], ["N", 0.6701, 0.1652, 0.0116], ["N", 0.8373, 0.5047, 0.0135], ["N", 0.0039, 0.8355, 0.0127], ["N", 0.9993, 0.3348, 0.0148], ["Ga", 0.1675, 0.6672, 0.052], ["Ga", 0.334, 0.9992, 0.0528], ["Ga", 0.1671, 0.1674, 0.0528], ["Ga", 0.3341, 0.5012, 0.0532], ["Ga", 0.4998, 0.833, 0.0532], ["Ga", 0.4998, 0.3337, 0.0541], ["Ga", 0.6659, 0.6665, 0.0535], ["Ga", 0.8343, 0.0002, 0.053], ["Ga", 0.6672, 0.1651, 0.0528], ["Ga", 0.8349, 0.5015, 0.0537], ["Ga", 0.0012, 0.8342, 0.0528], ["Ga", 0.9996, 0.3334, 0.0538], ["N", 0.0, 0.5, 0.0664], ["N", 0.1667, 0.8333, 0.0664], ["N", 0.0, 0.0, 0.0664], ["N", 0.1667, 0.3333, 0.0664], ["N", 0.3333, 0.6667, 0.0664], ["N", 0.3333, 0.1667, 0.0664], ["N", 0.5, 0.5, 0.0664], ["N", 0.6667, 0.8333, 0.0664], ["N", 0.5, 0.0, 0.0664], ["N", 0.6667, 0.3333, 0.0664], ["N", 0.8333, 0.6667, 0.0664], ["N", 0.8333, 0.1667, 0.0664], ["Ga", 0.0, 0.5, 0.1066], ["Ga", 0.1667, 0.8333, 0.1066], ["Ga", 0.0, 0.0, 0.1066], ["Ga", 0.1667, 0.3333, 0.1066], ["Ga", 0.3333, 0.6667, 0.1066], ["Ga", 0.3333, 0.1667, 0.1066], ["Ga", 0.5, 0.5, 0.1066], ["Ga", 0.6667, 0.8333, 0.1066], ["Ga", 0.5, 0.0, 0.1066], ["Ga", 0.6667, 0.3333, 0.1066], ["Ga", 0.8333, 0.6667, 0.1066], ["Ga", 0.8333, 0.1667, 0.1066], ["N", 0.1667, 0.6667, 0.1198], ["N", 0.3333, 1.0, 0.1198], ["N", 0.1667, 0.1667, 0.1198], ["N", 0.3333, 0.5, 0.1198], ["N", 0.5, 0.8333, 0.1198], ["N", 0.5, 0.3333, 0.1198], ["N", 0.6667, 0.6667, 0.1198], ["N", 0.8333, 1.0, 0.1198], ["N", 0.6667, 0.1667, 0.1198], ["N", 0.8333, 0.5, 0.1198], ["N", 0.0, 0.8333, 0.1198], ["N", 1.0, 0.3333, 0.1198], ["Ga", 0.1667, 0.6667, 0.1599], ["Ga", 0.3333, 1.0, 0.1599], ["Ga", 0.1667, 0.1667, 0.1599], ["Ga", 0.3333, 0.5, 0.1599], ["Ga", 0.5, 0.8333, 0.1599], ["Ga", 0.5, 0.3333, 0.1599], ["Ga", 0.6667, 0.6667, 0.1599], ["Ga", 0.8333, 1.0, 0.1599], ["Ga", 0.6667, 0.1667, 0.1599], ["Ga", 0.8333, 0.5, 0.1599], ["Ga", 0.0, 0.8333, 0.1599], ["Ga", 1.0, 0.3333, 0.1599], ["N", 0.0, 0.5, 0.1731], ["N", 0.1667, 0.8333, 0.1731], ["N", 0.0, 0.0, 0.1731], ["N", 0.1667, 0.3333, 0.1731], ["N", 0.3333, 0.6667, 0.1731], ["N", 0.3333, 0.1667, 0.1731], ["N", 0.5, 0.5, 0.1731], ["N", 0.6667, 0.8333, 0.1731], ["N", 0.5, 0.0, 0.1731], ["N", 0.6667, 0.3333, 0.1731], ["N", 0.8333, 0.6667, 0.1731], ["N", 0.8333, 0.1667, 0.1731], ["Ga", 0.0, 0.5, 0.2132], ["Ga", 0.1667, 0.8333, 0.2132], ["Ga", 0.0, 0.0, 0.2132], ["Ga", 0.1667, 0.3333, 0.2132], ["Ga", 0.3333, 0.6667, 0.2132], ["Ga", 0.3333, 0.1667, 0.2132], ["Ga", 0.5, 0.5, 0.2132], ["Ga", 0.6667, 0.8333, 0.2132], ["Ga", 0.5, 0.0, 0.2132], ["Ga", 0.6667, 0.3333, 0.2132], ["Ga", 0.8333, 0.6667, 0.2132], ["Ga", 0.8333, 0.1667, 0.2132], ["N", 0.1667, 0.6667, 0.2264], ["N", 0.3333, 1.0, 0.2264], ["N", 0.1667, 0.1667, 0.2264], ["N", 0.3333, 0.5, 0.2264], ["N", 0.5, 0.8333, 0.2264], ["N", 0.5, 0.3333, 0.2264], ["N", 0.6667, 0.6667, 0.2264], ["N", 0.8333, 1.0, 0.2264], ["N", 0.6667, 0.1667, 0.2264], ["N", 0.8333, 0.5, 0.2264], ["N", 0.0, 0.8333, 0.2264], ["N", 1.0, 0.3333, 0.2264], ["H", 0.3333, 1.0, 0.2473], ["H", 0.1667, 0.1667, 0.2473], ["H", 0.3333, 0.5, 0.2473], ["H", 0.5, 0.8333, 0.2473], ["H", 0.6667, 0.6667, 0.2473], ["H", 0.6667, 0.1667, 0.2473], ["H", 0.8333, 0.5, 0.2473], ["H", 0.0, 0.8333, 0.2473], ["H", 1.0, 0.3333, 0.2473], ["Si", 0.8223, 0.6897, 0.9322], ["O", 0.7543, 0.0317, 0.8053], ["O", 0.1577, 0.3961, 0.9666], ["O", 0.4402, 0.0962, 0.7513], ["Zn", 0.3888, 0.7586, 0.7477], ["Si", 0.4659, 0.858, 0.6901], ["O", 0.5384, 0.82, 0.9167], ["O", 0.1585, 0.977, 0.8637], ["Si", 0.0926, 0.0659, 0.8486], ["O", 0.9739, 0.8157, 0.9229], ["Si", 0.9106, 0.113, 0.7898], ["O", 0.9577, 0.4458, 0.7944], ["Si", 0.0131, 0.3323, 0.9499], ["O", 0.159, 0.438, 0.7669], ["O", 0.3587, 0.1596, 0.6135], ["O", 0.7449, 0.4835, 0.8004], ["O", 0.5756, 0.4684, 0.8766], ["O", 0.1665, 0.2042, 0.6576], ["O", 0.9986, 0.9833, 0.6122], ["O", 0.9308, 0.9743, 0.8407], ["Si", 0.9888, 0.8428, 0.6269], ["Zn", 0.817, 0.3027, 0.8876], ["Si", 0.2008, 0.3481, 0.7465], ["Si", 0.5097, 0.3339, 0.9526], ["O", 0.6264, 0.9312, 0.6793], ["O", 0.1801, 0.3608, 0.6128], ["O", 0.878, 0.4727, 0.7254], ["O", 0.1971, 0.0498, 0.9189], ["O", 0.4001, 0.1772, 0.964], ["O", 0.4928, 0.641, 0.7622], ["O", 0.4839, 0.4537, 0.9637], ["O", 0.5027, 0.9677, 0.9593], ["O", 0.7284, 0.2811, 0.7657], ["O", 0.3693, 0.2075, 0.8779], ["O", 0.5488, 0.5291, 0.6114], ["Zn", 0.6843, 0.0874, 0.7524], ["O", 0.2153, 0.2327, 0.7656], ["O", 0.1088, 0.184, 0.87], ["Si", 0.5291, 0.3142, 0.8874], ["O", 0.8913, 0.1881, 0.963], ["Zn", 0.3717, 0.0061, 0.9404], ["O", 0.8863, 0.1611, 0.7606], ["O", 0.4723, 0.9854, 0.6116], ["O", 0.6228, 0.6395, 0.7158], ["O", 0.8603, 0.1619, 0.6143], ["O", 0.3892, 0.7167, 0.7092], ["Si", 0.6486, 0.7955, 0.8981], ["O", 0.5253, 0.3703, 0.6642], ["O", 0.7654, 0.8013, 0.7563], ["O", 0.8177, 0.9188, 0.7071], ["O", 0.0889, 0.3084, 0.7212], ["Zn", 0.7241, 0.8696, 0.8391], ["O", 0.7345, 0.2926, 0.6694], ["O", 0.3063, 0.6376, 0.6135], ["O", 0.7614, 0.2811, 0.9239], ["O", 0.5736, 0.7003, 0.8697], ["O", 0.7619, 0.1342, 0.715], ["Zn", 0.6222, 0.5454, 0.8059], ["O", 0.6317, 0.2611, 0.613], ["O", 0.3504, 0.4358, 0.7299], ["O", 0.0267, 0.4852, 0.6147], ["O", 0.0004, 0.8622, 0.6588], ["Si", 0.1622, 0.108, 0.7887], ["O", 0.5764, 0.4569, 0.7551], ["O", 0.7221, 0.2439, 0.8184], ["O", 0.3698, 0.8055, 0.6626], ["Zn", 0.6439, 0.5615, 0.6777], ["O", 0.4708, 0.4908, 0.8306], ["Zn", 0.1292, 0.367, 0.8847], ["Si", 0.518, 0.8269, 0.9501], ["Si", 0.5818, 0.2655, 0.6744], ["O", 0.454, 0.972, 0.7085], ["Si", 0.78, 0.0335, 0.6935], ["O", 0.0369, 0.3478, 0.9181], ["O", 0.6584, 0.8473, 0.9641], ["O", 0.6258, 0.8033, 0.6109], ["Si", 0.0888, 0.9393, 0.9419], ["Zn", 0.1179, 0.8896, 0.6888], ["O", 0.8082, 0.5564, 0.6803], ["Zn", 0.8066, 0.2434, 0.6412], ["Zn", 0.2117, 0.639, 0.6826], ["O", 0.3666, 0.9863, 0.8984], ["O", 0.5981, 0.9928, 0.8455], ["O", 0.2033, 0.4965, 0.8201], ["O", 0.6556, 0.7505, 0.8054], ["Zn", 0.6814, 0.3824, 0.74], ["O", 0.6212, 0.2483, 0.8763], ["O", 0.082, 0.6911, 0.6961], ["Zn", 0.2573, 0.3718, 0.8341], ["Si", 0.3634, 0.9853, 0.7769], ["Si", 0.7823, 0.7796, 0.724], ["O", 0.2569, 0.0417, 0.7078], ["O", 0.5214, 0.3196, 0.9205], ["Zn", 0.9976, 0.1281, 0.6359], ["Si", 0.8036, 0.4132, 0.9419], ["Si", 0.6533, 0.681, 0.6248], ["O", 0.6348, 0.6945, 0.6562], ["O", 0.0943, 0.803, 0.6118], ["Si", 0.6358, 0.076, 0.8167], ["O", 0.3751, 0.6953, 0.9611], ["Si", 0.0859, 0.4165, 0.798], ["Si", 0.916, 0.6057, 0.7049], ["O", 0.0315, 0.0121, 0.9619], ["O", 0.2942, 0.8277, 0.7674], ["Zn", 0.347, 0.2808, 0.6464], ["O", 0.7581, 0.9377, 0.8833], ["O", 0.8201, 0.7174, 0.6147], ["O", 0.5367, 0.2376, 0.7075], ["O", 0.166, 0.4798, 0.6596], ["Si", 0.4824, 0.5305, 0.863], ["O", 0.8119, 0.686, 0.9647], ["O", 0.4735, 0.1213, 0.6569], ["O", 0.4925, 0.0297, 0.7992], ["O", 0.9467, 0.4493, 0.9606], ["O", 0.3229, 0.461, 0.8729], ["Si", 0.2658, 0.0511, 0.8892], ["Si", 0.1685, 0.4914, 0.6263], ["O", 0.1829, 0.8844, 0.9593], ["Zn", 0.9143, 0.3129, 0.7327], ["O", 0.5875, 0.8944, 0.7628], ["Si", 0.6337, 0.7854, 0.7742], ["Si", 0.4076, 0.0819, 0.7185], ["O", 0.7073, 0.7105, 0.9154], ["Si", 0.787, 0.3686, 0.7952], ["O", 0.9012, 0.7365, 0.7199], ["O", 0.6705, 0.3684, 0.9644], ["O", 0.896, 0.1333, 0.6708], ["Zn", 0.525, 0.0415, 0.8751], ["Zn", 0.1068, 0.2869, 0.6833], ["Zn", 0.8999, 0.1119, 0.8705], ["Si", 0.5093, 0.5366, 0.7404], ["O", 0.1945, 0.1609, 0.8216], ["O", 0.9921, 0.0233, 0.7862], ["O", 0.8172, 0.5429, 0.9239], ["O", 0.2407, 0.019, 0.7864], ["O", 0.0164, 0.2504, 0.807], ["Si", 0.484, 0.1299, 0.6239], ["O", 0.9435, 0.2973, 0.8649], ["Zn", 0.4671, 0.8135, 0.6301]]}, "structure_after_r2scan": {"lattice_angstrom": [[9.567, 5.524, 0.0], [-9.567, 5.524, 0.0], [0.0, 0.0, 48.721]], "sites_fractional": [["Ga", 0.0003, 0.4978, 0.5771], ["Ga", 0.1581, 0.8296, 0.5764], ["Ga", 0.9976, 0.9985, 0.5749], ["Ga", 0.1664, 0.3359, 0.5758], ["Ga", 0.3276, 0.6614, 0.575], ["Ga", 0.3337, 0.1652, 0.5766], ["Ga", 0.5024, 0.5009, 0.5754], ["Ga", 0.6622, 0.8323, 0.5743], ["Ga", 0.4974, 0.997, 0.5733], ["Ga", 0.6629, 0.3267, 0.5758], ["Ga", 0.8311, 0.6699, 0.575], ["Ga", 0.8361, 0.1665, 0.5774], ["N", 0.1626, 0.6657, 0.5628], ["N", 0.3274, 0.9963, 0.5629], ["N", 0.1675, 0.1676, 0.564], ["N", 0.3356, 0.4997, 0.5623], ["N", 0.4941, 0.8291, 0.5623], ["N", 0.4993, 0.3319, 0.5628], ["N", 0.6667, 0.6681, 0.5614], ["N", 0.8307, 0.9986, 0.5629], ["N", 0.668, 0.1631, 0.5621], ["N", 0.8314, 0.4993, 0.5652], ["N", 0.9957, 0.8327, 0.5613], ["N", 0.9991, 0.3331, 0.5621], ["Ga", 0.1657, 0.6666, 0.5228], ["Ga", 0.3317, 0.9993, 0.5227], ["Ga", 0.1673, 0.1673, 0.5231], ["Ga", 0.3338, 0.4999, 0.5225], ["Ga", 0.499, 0.8324, 0.5222], ["Ga", 0.4999, 0.3332, 0.5228], ["Ga", 0.6668, 0.6669, 0.522], ["Ga", 0.8331, 0.0005, 0.5228], ["Ga", 0.668, 0.1664, 0.5225], ["Ga", 0.8335, 0.4999, 0.5234], ["Ga", 0.9996, 0.8333, 0.522], ["Ga", 0.9997, 0.3332, 0.5227], ["N", 0.0, 0.5, 0.5094], ["N", 0.1667, 0.8333, 0.5094], ["N", 0.0, 0.0, 0.5094], ["N", 0.1667, 0.3333, 0.5094], ["N", 0.3333, 0.6667, 0.5094], ["N", 0.3333, 0.1667, 0.5094], ["N", 0.5, 0.5, 0.5094], ["N", 0.6667, 0.8333, 0.5094], ["N", 0.5, 0.0, 0.5094], ["N", 0.6667, 0.3333, 0.5094], ["N", 0.8333, 0.6667, 0.5094], ["N", 0.8333, 0.1667, 0.5094], ["Ga", 0.0, 0.5, 0.4693], ["Ga", 0.1667, 0.8333, 0.4693], ["Ga", 0.0, 0.0, 0.4693], ["Ga", 0.1667, 0.3333, 0.4693], ["Ga", 0.3333, 0.6667, 0.4693], ["Ga", 0.3333, 0.1667, 0.4693], ["Ga", 0.5, 0.5, 0.4693], ["Ga", 0.6667, 0.8333, 0.4693], ["Ga", 0.5, 0.0, 0.4693], ["Ga", 0.6667, 0.3333, 0.4693], ["Ga", 0.8333, 0.6667, 0.4693], ["Ga", 0.8333, 0.1667, 0.4693], ["N", 0.1667, 0.6667, 0.4561], ["N", 0.3333, 1.0, 0.4561], ["N", 0.1667, 0.1667, 0.4561], ["N", 0.3333, 0.5, 0.4561], ["N", 0.5, 0.8333, 0.4561], ["N", 0.5, 0.3333, 0.4561], ["N", 0.6667, 0.6667, 0.4561], ["N", 0.8333, 1.0, 0.4561], ["N", 0.6667, 0.1667, 0.4561], ["N", 0.8333, 0.5, 0.4561], ["N", 0.0, 0.8333, 0.4561], ["N", 1.0, 0.3333, 0.4561], ["Ga", 0.1667, 0.6667, 0.416], ["Ga", 0.3333, 1.0, 0.416], ["Ga", 0.1667, 0.1667, 0.416], ["Ga", 0.3333, 0.5, 0.416], ["Ga", 0.5, 0.8333, 0.416], ["Ga", 0.5, 0.3333, 0.416], ["Ga", 0.6667, 0.6667, 0.416], ["Ga", 0.8333, 1.0, 0.416], ["Ga", 0.6667, 0.1667, 0.416], ["Ga", 0.8333, 0.5, 0.416], ["Ga", 0.0, 0.8333, 0.416], ["Ga", 1.0, 0.3333, 0.416], ["N", 0.0, 0.5, 0.4028], ["N", 0.1667, 0.8333, 0.4028], ["N", 0.0, 0.0, 0.4028], ["N", 0.1667, 0.3333, 0.4028], ["N", 0.3333, 0.6667, 0.4028], ["N", 0.3333, 0.1667, 0.4028], ["N", 0.5, 0.5, 0.4028], ["N", 0.6667, 0.8333, 0.4028], ["N", 0.5, 0.0, 0.4028], ["N", 0.6667, 0.3333, 0.4028], ["N", 0.8333, 0.6667, 0.4028], ["N", 0.8333, 0.1667, 0.4028], ["Ga", 0.0, 0.5, 0.3627], ["Ga", 0.1667, 0.8333, 0.3627], ["Ga", 0.0, 0.0, 0.3627], ["Ga", 0.1667, 0.3333, 0.3627], ["Ga", 0.3333, 0.6667, 0.3627], ["Ga", 0.3333, 0.1667, 0.3627], ["Ga", 0.5, 0.5, 0.3627], ["Ga", 0.6667, 0.8333, 0.3627], ["Ga", 0.5, 0.0, 0.3627], ["Ga", 0.6667, 0.3333, 0.3627], ["Ga", 0.8333, 0.6667, 0.3627], ["Ga", 0.8333, 0.1667, 0.3627], ["N", 0.1667, 0.6667, 0.3495], ["N", 0.3333, 1.0, 0.3495], ["N", 0.1667, 0.1667, 0.3495], ["N", 0.3333, 0.5, 0.3495], ["N", 0.5, 0.8333, 0.3495], ["N", 0.5, 0.3333, 0.3495], ["N", 0.6667, 0.6667, 0.3495], ["N", 0.8333, 1.0, 0.3495], ["N", 0.6667, 0.1667, 0.3495], ["N", 0.8333, 0.5, 0.3495], ["N", 0.0, 0.8333, 0.3495], ["N", 1.0, 0.3333, 0.3495], ["H", 0.3333, 1.0, 0.3286], ["H", 0.1667, 0.1667, 0.3286], ["H", 0.3333, 0.5, 0.3286], ["H", 0.5, 0.8333, 0.3286], ["H", 0.6667, 0.6667, 0.3286], ["H", 0.6667, 0.1667, 0.3286], ["H", 0.8333, 0.5, 0.3286], ["H", 0.0, 0.8333, 0.3286], ["H", 1.0, 0.3333, 0.3286], ["Ga", 0.998, 0.4969, 0.0002], ["Ga", 0.1676, 0.8377, 0.9981], ["Ga", 0.0035, 0.0033, 0.9991], ["Ga", 0.1683, 0.3399, 0.0011], ["Ga", 0.3371, 0.6663, 0.9982], ["Ga", 0.3389, 0.1677, 0.0011], ["Ga", 0.5, 0.4999, 0.0006], ["Ga", 0.6688, 0.8346, 0.0011], ["Ga", 0.5024, 0.9967, 0.9992], ["Ga", 0.6703, 0.336, 0.0034], ["Ga", 0.832, 0.6714, 0.0011], ["Ga", 0.8412, 0.167, 0.999], ["N", 0.1668, 0.6679, 0.0103], ["N", 0.3361, 0.9987, 0.0126], ["N", 0.1723, 0.1717, 0.0123], ["N", 0.3371, 0.5037, 0.0137], ["N", 0.5003, 0.8341, 0.0141], ["N", 0.5032, 0.3341, 0.0148], ["N", 0.6643, 0.6662, 0.014], ["N", 0.8382, 0.0012, 0.0132], ["N", 0.6699, 0.1659, 0.0116], ["N", 0.8367, 0.5051, 0.0134], ["N", 0.0033, 0.836, 0.013], ["N", 0.9986, 0.3352, 0.0149], ["Ga", 0.1672, 0.6672, 0.052], ["Ga", 0.3338, 0.9992, 0.0529], ["Ga", 0.1672, 0.1675, 0.0528], ["Ga", 0.3341, 0.5011, 0.0532], ["Ga", 0.4997, 0.8332, 0.0533], ["Ga", 0.4998, 0.3338, 0.0541], ["Ga", 0.6657, 0.6665, 0.0535], ["Ga", 0.8343, 0.0003, 0.053], ["Ga", 0.6672, 0.1652, 0.0527], ["Ga", 0.8347, 0.5016, 0.0536], ["Ga", 0.001, 0.8342, 0.0529], ["Ga", 0.9995, 0.3334, 0.0538], ["N", 0.0, 0.5, 0.0664], ["N", 0.1667, 0.8333, 0.0664], ["N", 0.0, 0.0, 0.0664], ["N", 0.1667, 0.3333, 0.0664], ["N", 0.3333, 0.6667, 0.0664], ["N", 0.3333, 0.1667, 0.0664], ["N", 0.5, 0.5, 0.0664], ["N", 0.6667, 0.8333, 0.0664], ["N", 0.5, 0.0, 0.0664], ["N", 0.6667, 0.3333, 0.0664], ["N", 0.8333, 0.6667, 0.0664], ["N", 0.8333, 0.1667, 0.0664], ["Ga", 0.0, 0.5, 0.1066], ["Ga", 0.1667, 0.8333, 0.1066], ["Ga", 0.0, 0.0, 0.1066], ["Ga", 0.1667, 0.3333, 0.1066], ["Ga", 0.3333, 0.6667, 0.1066], ["Ga", 0.3333, 0.1667, 0.1066], ["Ga", 0.5, 0.5, 0.1066], ["Ga", 0.6667, 0.8333, 0.1066], ["Ga", 0.5, 0.0, 0.1066], ["Ga", 0.6667, 0.3333, 0.1066], ["Ga", 0.8333, 0.6667, 0.1066], ["Ga", 0.8333, 0.1667, 0.1066], ["N", 0.1667, 0.6667, 0.1198], ["N", 0.3333, 1.0, 0.1198], ["N", 0.1667, 0.1667, 0.1198], ["N", 0.3333, 0.5, 0.1198], ["N", 0.5, 0.8333, 0.1198], ["N", 0.5, 0.3333, 0.1198], ["N", 0.6667, 0.6667, 0.1198], ["N", 0.8333, 1.0, 0.1198], ["N", 0.6667, 0.1667, 0.1198], ["N", 0.8333, 0.5, 0.1198], ["N", 0.0, 0.8333, 0.1198], ["N", 1.0, 0.3333, 0.1198], ["Ga", 0.1667, 0.6667, 0.1599], ["Ga", 0.3333, 1.0, 0.1599], ["Ga", 0.1667, 0.1667, 0.1599], ["Ga", 0.3333, 0.5, 0.1599], ["Ga", 0.5, 0.8333, 0.1599], ["Ga", 0.5, 0.3333, 0.1599], ["Ga", 0.6667, 0.6667, 0.1599], ["Ga", 0.8333, 1.0, 0.1599], ["Ga", 0.6667, 0.1667, 0.1599], ["Ga", 0.8333, 0.5, 0.1599], ["Ga", 0.0, 0.8333, 0.1599], ["Ga", 1.0, 0.3333, 0.1599], ["N", 0.0, 0.5, 0.1731], ["N", 0.1667, 0.8333, 0.1731], ["N", 0.0, 0.0, 0.1731], ["N", 0.1667, 0.3333, 0.1731], ["N", 0.3333, 0.6667, 0.1731], ["N", 0.3333, 0.1667, 0.1731], ["N", 0.5, 0.5, 0.1731], ["N", 0.6667, 0.8333, 0.1731], ["N", 0.5, 0.0, 0.1731], ["N", 0.6667, 0.3333, 0.1731], ["N", 0.8333, 0.6667, 0.1731], ["N", 0.8333, 0.1667, 0.1731], ["Ga", 0.0, 0.5, 0.2132], ["Ga", 0.1667, 0.8333, 0.2132], ["Ga", 0.0, 0.0, 0.2132], ["Ga", 0.1667, 0.3333, 0.2132], ["Ga", 0.3333, 0.6667, 0.2132], ["Ga", 0.3333, 0.1667, 0.2132], ["Ga", 0.5, 0.5, 0.2132], ["Ga", 0.6667, 0.8333, 0.2132], ["Ga", 0.5, 0.0, 0.2132], ["Ga", 0.6667, 0.3333, 0.2132], ["Ga", 0.8333, 0.6667, 0.2132], ["Ga", 0.8333, 0.1667, 0.2132], ["N", 0.1667, 0.6667, 0.2264], ["N", 0.3333, 1.0, 0.2264], ["N", 0.1667, 0.1667, 0.2264], ["N", 0.3333, 0.5, 0.2264], ["N", 0.5, 0.8333, 0.2264], ["N", 0.5, 0.3333, 0.2264], ["N", 0.6667, 0.6667, 0.2264], ["N", 0.8333, 1.0, 0.2264], ["N", 0.6667, 0.1667, 0.2264], ["N", 0.8333, 0.5, 0.2264], ["N", 0.0, 0.8333, 0.2264], ["N", 1.0, 0.3333, 0.2264], ["H", 0.3333, 1.0, 0.2473], ["H", 0.1667, 0.1667, 0.2473], ["H", 0.3333, 0.5, 0.2473], ["H", 0.5, 0.8333, 0.2473], ["H", 0.6667, 0.6667, 0.2473], ["H", 0.6667, 0.1667, 0.2473], ["H", 0.8333, 0.5, 0.2473], ["H", 0.0, 0.8333, 0.2473], ["H", 1.0, 0.3333, 0.2473], ["Si", 0.8202, 0.6923, 0.9324], ["O", 0.7639, 0.0476, 0.8057], ["O", 0.1557, 0.3954, 0.9669], ["O", 0.4296, 0.1044, 0.7504], ["Zn", 0.3921, 0.7722, 0.7493], ["Si", 0.4704, 0.8542, 0.6924], ["O", 0.5353, 0.8231, 0.9175], ["O", 0.1568, 0.9773, 0.8641], ["Si", 0.0922, 0.0737, 0.8516], ["O", 0.9711, 0.8192, 0.9229], ["Si", 0.9212, 0.1296, 0.7909], ["O", 0.958, 0.4591, 0.7923], ["Si", 0.0118, 0.3348, 0.95], ["O", 0.1577, 0.4455, 0.7645], ["O", 0.3732, 0.164, 0.6143], ["O", 0.747, 0.4958, 0.8002], ["O", 0.5686, 0.4695, 0.877], ["O", 0.1727, 0.1971, 0.6564], ["O", 0.9976, 0.9848, 0.6129], ["O", 0.934, 0.9895, 0.8415], ["Si", 0.9886, 0.8437, 0.627], ["Zn", 0.8147, 0.308, 0.8859], ["Si", 0.2155, 0.3561, 0.748], ["Si", 0.5093, 0.3339, 0.9525], ["O", 0.6324, 0.9175, 0.6838], ["O", 0.1775, 0.3661, 0.6129], ["O", 0.9317, 0.489, 0.7313], ["O", 0.2012, 0.0488, 0.92], ["O", 0.4005, 0.1778, 0.9643], ["O", 0.5062, 0.6413, 0.766], ["O", 0.4845, 0.4541, 0.9639], ["O", 0.4979, 0.9677, 0.9599], ["O", 0.7228, 0.2861, 0.7652], ["O", 0.3666, 0.2078, 0.8784], ["O", 0.5489, 0.5271, 0.6118], ["Zn", 0.6917, 0.0954, 0.7526], ["O", 0.2376, 0.2577, 0.7706], ["O", 0.0992, 0.1683, 0.8774], ["Si", 0.526, 0.3159, 0.8874], ["O", 0.8899, 0.1897, 0.9629], ["Zn", 0.3691, 0.006, 0.94], ["O", 0.8914, 0.17, 0.7615], ["O", 0.4861, 0.9919, 0.6118], ["O", 0.6345, 0.6591, 0.7186], ["O", 0.8637, 0.1715, 0.6144], ["O", 0.3826, 0.7132, 0.7113], ["Si", 0.6391, 0.7909, 0.8987], ["O", 0.5385, 0.377, 0.6651], ["O", 0.7777, 0.8088, 0.7604], ["O", 0.8378, 0.9281, 0.7114], ["O", 0.1014, 0.2849, 0.7234], ["Zn", 0.7287, 0.8906, 0.8399], ["O", 0.7621, 0.322, 0.6668], ["O", 0.3016, 0.6437, 0.6132], ["O", 0.7633, 0.2851, 0.923], ["O", 0.5538, 0.6934, 0.8722], ["O", 0.7737, 0.1402, 0.7151], ["Zn", 0.6314, 0.5627, 0.8077], ["O", 0.6469, 0.2718, 0.6124], ["O", 0.3623, 0.449, 0.7314], ["O", 0.0177, 0.482, 0.615], ["O", 0.9925, 0.8501, 0.6591], ["Si", 0.1751, 0.1274, 0.7925], ["O", 0.5868, 0.4569, 0.7532], ["O", 0.7312, 0.2605, 0.8181], ["O", 0.3785, 0.8098, 0.6644], ["Zn", 0.6527, 0.5676, 0.6818], ["O", 0.4731, 0.5008, 0.8305], ["Zn", 0.127, 0.3601, 0.8856], ["Si", 0.5161, 0.8291, 0.9507], ["Si", 0.6064, 0.2796, 0.6744], ["O", 0.4612, 0.9699, 0.7111], ["Si", 0.7885, 0.0295, 0.6957], ["O", 0.0401, 0.3581, 0.9186], ["O", 0.6575, 0.8518, 0.9645], ["O", 0.6238, 0.7985, 0.6121], ["Si", 0.0877, 0.9392, 0.9422], ["Zn", 0.1214, 0.8862, 0.6877], ["O", 0.7689, 0.5129, 0.6993], ["Zn", 0.8375, 0.3042, 0.6347], ["Zn", 0.2115, 0.6372, 0.6843], ["O", 0.367, 0.9876, 0.8981], ["O", 0.6054, 0.0078, 0.8451], ["O", 0.2114, 0.5245, 0.8165], ["O", 0.6604, 0.7654, 0.8083], ["Zn", 0.692, 0.3863, 0.736], ["O", 0.6201, 0.2533, 0.8759], ["O", 0.0726, 0.6881, 0.6942], ["Zn", 0.2611, 0.3965, 0.8303], ["Si", 0.3691, 0.0015, 0.7776], ["Si", 0.7966, 0.7875, 0.7282], ["O", 0.2695, 0.0462, 0.7035], ["O", 0.5208, 0.3207, 0.9205], ["Zn", 0.9974, 0.1376, 0.636], ["Si", 0.8032, 0.4147, 0.9415], ["Si", 0.6558, 0.6775, 0.6253], ["O", 0.65, 0.6908, 0.6571], ["O", 0.0975, 0.8078, 0.612], ["Si", 0.6457, 0.093, 0.8164], ["O", 0.3749, 0.6957, 0.9617], ["Si", 0.0889, 0.4354, 0.7958], ["Si", 0.9268, 0.6045, 0.7119], ["O", 0.0325, 0.0138, 0.9623], ["O", 0.2979, 0.842, 0.7689], ["Zn", 0.3579, 0.2787, 0.6494], ["O", 0.7487, 0.9301, 0.8828], ["O", 0.8217, 0.7169, 0.6142], ["O", 0.5528, 0.235, 0.7066], ["O", 0.1679, 0.491, 0.6592], ["Si", 0.4743, 0.5294, 0.8632], ["O", 0.8129, 0.6906, 0.965], ["O", 0.5019, 0.1326, 0.657], ["O", 0.505, 0.0469, 0.798], ["O", 0.9444, 0.4495, 0.9608], ["O", 0.3106, 0.4532, 0.8705], ["Si", 0.264, 0.0508, 0.8895], ["Si", 0.1677, 0.4968, 0.6267], ["O", 0.1792, 0.8819, 0.9598], ["Zn", 0.9363, 0.3172, 0.7334], ["O", 0.5932, 0.8978, 0.763], ["Si", 0.6405, 0.7927, 0.7764], ["Si", 0.4151, 0.0849, 0.7175], ["O", 0.702, 0.7102, 0.9164], ["Si", 0.787, 0.3802, 0.7937], ["O", 0.9156, 0.7429, 0.7238], ["O", 0.6702, 0.3677, 0.9642], ["O", 0.9069, 0.115, 0.6727], ["Zn", 0.5211, 0.0456, 0.874], ["Zn", 0.1035, 0.221, 0.6888], ["Zn", 0.896, 0.109, 0.8749], ["Si", 0.522, 0.5449, 0.7422], ["O", 0.197, 0.1792, 0.8256], ["O", 0.0065, 0.0437, 0.7879], ["O", 0.8168, 0.5463, 0.9243], ["O", 0.2547, 0.0394, 0.7905], ["O", 0.0258, 0.2726, 0.8069], ["Si", 0.5015, 0.1381, 0.6241], ["O", 0.9427, 0.2917, 0.8655], ["Zn", 0.4664, 0.8151, 0.631]]}, "definitions": "The barrier for holes is the channel's valence edge less the insulator's, and that for electrons is the insulator's conduction edge less the channel's. By our own rule, the glass's valence edge passes over one filled level for every 20 anions, which in oxides usually puts it 0.2 to 0.7 eV under the highest, and with nitrogen can put it further. Its conduction edge passes over up to as many empty levels that are spread over fewer than ten atoms.", "run_times": ["r²SCAN and HSE06 on the channel's crystal (4 atoms): 11 s on 16 vCPUs (Intel Xeon).", "melt, quench and vibrations of the glass with PET-MAD, 6 runs (122 atoms): 2,697 to 2,878 s each on 4 vCPUs (AMD EPYC).", "r²SCAN relaxation of the glass in the DFT code, 6 runs (122 atoms): 126 to 571 s each on 16 vCPUs (AMD EPYC).", "levels of the glass in the DFT code, once with HSE06 and twice with dielectric-dependent PBE0, 6 runs (122 atoms): 327 to 567 s each on 16 vCPUs (AMD EPYC, Intel Xeon).", "melt and quench of the insulator on the channel with PET-MAD, 10 runs (307 atoms): 1,372 to 2,188 s each on 16 vCPUs (AMD EPYC, Intel Xeon).", "r²SCAN relaxation of the stack in the DFT code, 10 runs (397 atoms): 341 to 829 s each on 16 vCPUs (AMD EPYC, Intel Xeon)."]}